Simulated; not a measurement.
{"formula": "CrO2", "space_group": "P4_2/mnm", "property": "sound speeds, the Debye temperature, and rough estimates of the thermal conductivity", "method": {"name": "Christoffel's equation for sound, starting from the crystal as relaxed in rVV10", "program": "VASP 6.6.1", "run_in": "rVV10", "by_quantity": ["Debye temperature, longitudinal speed of sound, transverse speed of sound: rVV10, from the elastic constants"], "in_general": "The elastic constants, from strained cells in the ground state's own method, give the speeds and the Debye temperature. Cahill's model gives the conductivity of a glass, and Slack's formula a rough one for the crystal, with no scattering calculated and the anharmonicity guessed from Poisson's ratio. In our test on 51 measured crystals, with r²SCAN's elastic constants, Slack's was typically off by a factor of 2.6, either way. The ground state's own program gives the stresses. Our own scripts fit the elastic constants to them, and apply the published formulas.", "caveats": ["The ground state's runs didn't search the filling of the open d or f shell, so a state of lower energy, perhaps with a gap, may have been missed."]}, "structure": {"cell": {"a": 4.455, "c": 2.946}, "sites": [["Cr", "2a", 0, 0, 0], ["O", "4f", 0.3031, 0.3031, 0]], "relaxed_in": "rVV10", "starting_structure": "a measured one from the Crystallography Open Database"}, "values": {"longitudinal_sound_speed_of_a_polycrystal_in_km/s": 8.97, "shear_sound_speed_of_a_polycrystal_in_km/s": 4.85, "Debye_mean_of_the_sound_speeds_in_km/s": 5.31, "highest_sound_speed_in_any_direction_in_km/s": 9.97, "lowest_sound_speed_in_any_direction_in_km/s": 2.87, "acoustic_impedance_of_a_polycrystal_in_MRayl": 42.8, "Debye_temperature_from_the_elastic_constants_in_K": 740, "least_lattice_thermal_conductivity_at_300_K_by_Cahill's_model_in_W/(m_K)": 1.57, "lattice_thermal_conductivity_at_300_K_by_Slack's_formula_in_W/(m_K)": null}, "notes_on_the_results": {"notes": ["Sound, from the elastic constants by VASP's rVV10: in a polycrystal 8.97 km/s lengthwise and 4.85 in shear, from a bulk modulus of 235 GPa, a shear modulus of 112 GPa and a density of 4.77 g/cm³. Its acoustic impedance is 42.8 MRayl.", "The three waves' speeds in km/s are 7.84, 6.80 and 5.22 along a; 9.86, 5.22 and 5.22 along c. Over all directions they range from 2.87 to 9.97.", "Debye temperature: 740 K, from a mean speed of 5.31 km/s, which is over the single crystal's directions and weights the slowest waves most.", "Cahill's model gives 1.57 W/(m K) at 300 K for the conductivity that its lattice would have as a glass, which is roughly the least that it could have.", "In rVV10 it is a metal, whose electrons carry and scatter heat, so Slack's estimate is left out."]}, "run_times": {"this_calculation": ["The learned potential PET-OMat, finite-difference Hessian to precondition DFT's relaxation, 5 runs (6 atoms): 10 to 11 s each on 4 vCPUs (AMD EPYC), summing to 54 s.", "VASP, rVV10 relaxation in a fixed cell for the elastic constants, 5 runs (6 atoms, 5,175 k-points, spin-polarised): from 5.5 min (2 steps) to 53 min (3 steps) on 16 vCPUs (AMD EPYC), summing to 2.3 h.", "Together these used 37 vCPU-hours."]}}